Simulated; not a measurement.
{"material": "amorphous SiO₂/largely crystalline HfO₂ with an oxide layer of 75% Sm and 25% P", "family": "dipole layers between amorphous silica and largely crystalline hafnia", "design": {"dopant": "Sm", "codopant": "P", "share": 25}, "added_cations_1e14_per_cm2": {"P": 1.81, "Sm": 5.44}, "method": "Learned potentials made this structure. NEP89 quenched the two films, and PET-MAD relaxed them, and then, with every mass set to 25 u, melted the middle of the stack at 5000 K, held it at 3200 K for 4.5 ps, cooled it to 1400 K in 9 ps and then to 100 K, and relaxed it. r²SCAN in our DFT code at 500 eV (PAW, Γ point, dipole correction) then relaxed it for up to 12 steps, towards 0.12 eV/Å. Atoms tagged 0 stayed where the potentials put them, and those tagged 2 moved as one body. The undoped stacks' and crystalline oxides' values were calculated beforehand in our DFT code, with the same PAW files. A threshold shift is the vacuum step of a blank, which is the same stack with a layer of HfO₂, less this stack's. The learned potential is poor for open 4f shells, so it melted Y in place of Sm, and only the DFT relaxation tells the two apart. There Sm is trivalent, with its 4f electrons held in the core, so their levels are left out of the gap. In trials with P alone, no chain of bonds joined the silica to the hafnia in 3 of 16 cells. The shift of such a cell is that of two separate faces with the oxide between them, and not of a bonded gate stack.", "check_against_measurements": "This method missed its check: for six elements, differences between mean shifts were 0.32 V off, where 0.25 was allowed and predicting no change gives 0.44. That supports a large change's direction, and not its size. The other quantities are unchecked. No measured shift was compared for P. No measured shift was compared for Sm.", "limits": "There is no silicon channel, gate metal or fixed charge, and the layer was put at the interface by hand. The potentials have no explicit long-range electrostatics. PET-MAD's energies favour large dipoles more than r²SCAN's do, so it probably exaggerates differences between layers. The slab's free faces can set its gap. The melt's height is fixed by an assumed volume for each oxide, which the added thickness mostly repeats.", "note": "This is one small glass. Its step scatters from glass to glass by 0.6 to 1.2 V, depending on the layer, so only the mean of many is a prediction. A state's shares are as our DFT code divides it among the atoms, and another division would give other shares.", "caution": "Some of these results are doubtful; see the notes after them.", "zero_of_the_shifts": "The blank only adds HfO₂ to HfO₂, which should shift nothing, yet its vacuum step lies 0.26 ± 0.05 V from that of the stack with no layer, for an unknown cause. So the zero of these shifts is unsure by about that much, and those from the blank were mostly more negative than the measured ones.", "threshold_shift_of_all_cells_V": {"mean": -0.531, "standard_error": 0.08, "cells": 126, "mean_from_the_stack_with_no_layer": -0.278}, "r2SCAN": {"vacuum_step_hafnia_less_silica_eV": -1.668, "slab_gap_eV": 4.563, "highest_filled_state_shares": {"Si": 0.0, "O": 0.96, "Hf": 0.04, "Sm": 0.0, "P": 0.0}, "lowest_empty_state_shares": {"Si": 0.0, "O": 0.4, "Hf": 0.59, "Sm": 0.0, "P": 0.0}, "threshold_shift_V": 0.16, "largest_force_left_eV_per_angstrom": 0.24, "dopants": {"P": {"effective_coordination_number": 3.96, "oxygen_bond_angstrom": 1.541, "share_of_its_oxygens_on_Si": 0.12, "share_of_its_oxygens_on_Hf": 0.25}, "Sm": {"effective_coordination_number": 5.58, "oxygen_bond_angstrom": 2.348, "share_of_its_oxygens_on_Si": 0.24, "share_of_its_oxygens_on_Hf": 0.52}}, "Si_O_Si_bridges": 45, "oxygens_on_one_Si": 6, "O_O_bonds": 0}, "structure_from_the_learned_potentials": {"cell_angstrom": [10.5, 10.5, 30.0], "elements": "Si O O O O O O Si O Si O O Si O Si Si O O O O O O O Si O Si Si Si O Si O O Si O Si O O O Si Si O O O O O O Si Si O O O O O O Si Si O O O O O Si Si O O O O Si O Si O Si O Hf Hf O Hf Hf Hf O O Hf Hf O O Hf Hf O Hf O O O O O O O Hf O Hf Hf O O O Hf O O O O O O Hf O O Hf O O O Hf O O O Hf O O O Hf O Hf O O O O O O O Hf Hf O Hf Hf O O O O Sm O O Sm O Sm O O O O Sm Sm O O O P Sm O O O P O", "tags": "0001010101010001011001101010100111000001011010011110001100101100101111101222212122212212112121222111122122112211111112222221122111212121122121111111111111111111111111", "positions_angstrom": [[4.192, 7.309, 6.487], [10.113, 2.678, 7.163], [5.676, 0.878, 5.365], [3.912, 4.574, 12.399], [7.445, 2.252, 6.871], [4.328, 7.129, 12.424], [2.158, 2.069, 6.642], [5.376, 8.345, 12.083], [2.629, 6.923, 6.26], [0.155, 2.945, 12.019], [1.363, 6.406, 8.588], [2.234, 5.983, 11.038], [7.486, 5.762, 8.822], [6.693, 7.176, 8.708], [5.198, 10.013, 6.184], [8.813, 0.232, 9.936], [8.448, 8.192, 6.621], [7.598, 5.133, 10.295], [9.221, 9.644, 14.756], [10.499, 6.681, 6.22], [5.989, 3.708, 5.497], [3.186, 2.505, 11.109], [1.873, 8.515, 10.404], [3.377, 1.341, 7.437], [0.162, 9.121, 12.578], [1.363, 6.176, 6.96], [0.373, 8.875, 11.0], [5.959, 2.256, 6.248], [5.184, 9.558, 13.097], [1.162, 3.162, 7.323], [6.44, 9.789, 7.206], [9.685, 4.168, 11.555], [1.365, 6.954, 10.088], [10.304, 10.164, 10.236], [8.837, 1.728, 7.468], [5.156, 6.067, 6.128], [8.263, 9.516, 9.024], [6.666, 4.734, 7.868], [5.213, 7.354, 9.325], [8.074, 4.414, 11.656], [4.788, 8.552, 5.581], [3.436, 2.395, 13.916], [4.692, 6.006, 10.116], [4.737, 2.256, 7.348], [8.082, 0.468, 11.362], [1.644, 3.34, 8.879], [6.424, 5.077, 6.274], [8.092, 1.595, 12.537], [7.475, 2.331, 16.576], [1.425, 3.542, 12.792], [0.712, 2.013, 10.799], [8.926, 6.031, 8.138], [8.643, 1.626, 9.076], [3.774, 10.405, 6.854], [3.04, 3.202, 12.608], [7.563, 6.828, 13.498], [4.245, 7.67, 8.085], [7.83, 5.786, 5.773], [5.268, 8.537, 10.455], [1.404, 4.589, 6.637], [9.128, 7.224, 13.764], [10.064, 8.534, 13.964], [8.938, 6.659, 6.628], [8.978, 0.225, 6.856], [9.671, 1.996, 12.979], [2.813, 1.052, 8.935], [10.34, 7.341, 10.617], [2.116, 2.179, 9.939], [3.056, 7.544, 15.943], [3.798, 5.906, 11.5], [6.957, 7.87, 12.389], [8.029, 9.513, 7.413], [6.669, 7.134, 14.821], [9.593, 1.57, 24.208], [4.345, 9.404, 23.107], [0.846, 7.965, 24.631], [6.094, 1.569, 24.209], [2.522, 5.697, 20.575], [9.593, 6.82, 24.207], [6.075, 9.37, 19.077], [2.595, 8.287, 22.815], [7.843, 9.407, 23.11], [2.594, 6.816, 24.204], [4.324, 4.388, 20.833], [0.84, 5.524, 24.574], [0.844, 4.153, 23.105], [9.672, 5.706, 20.555], [7.839, 5.526, 24.58], [2.634, 0.549, 20.505], [9.42, 4.485, 18.834], [7.845, 2.719, 24.634], [2.98, 2.096, 17.878], [6.094, 3.039, 22.819], [4.404, 9.676, 21.017], [7.845, 7.968, 24.635], [4.343, 7.965, 24.633], [7.842, 4.156, 23.108], [0.833, 9.708, 20.967], [9.486, 5.849, 17.235], [6.115, 0.407, 20.466], [9.629, 9.54, 19.03], [2.594, 3.037, 22.813], [4.342, 2.716, 24.633], [7.922, 8.351, 19.053], [7.839, 0.277, 24.583], [9.582, 0.317, 22.623], [6.193, 4.213, 18.973], [6.277, 1.508, 18.495], [0.846, 2.715, 24.632], [2.589, 0.312, 22.622], [4.322, 8.268, 19.47], [7.939, 7.348, 17.337], [7.858, 9.7, 20.921], [4.24, 3.328, 18.852], [5.58, 6.812, 18.697], [4.34, 6.934, 20.928], [0.708, 4.945, 16.809], [0.844, 9.403, 23.106], [9.592, 8.291, 22.819], [6.089, 0.316, 22.623], [0.84, 0.274, 24.576], [4.344, 4.154, 23.106], [2.59, 5.562, 22.621], [5.316, 0.855, 16.174], [0.69, 1.896, 16.227], [6.094, 6.817, 24.207], [6.088, 5.566, 22.621], [6.038, 5.691, 20.455], [7.762, 1.704, 20.662], [0.972, 8.24, 17.168], [4.344, 0.274, 24.578], [2.651, 7.046, 18.935], [6.095, 8.29, 22.819], [0.998, 1.608, 20.139], [9.581, 5.566, 22.622], [7.889, 3.087, 19.215], [9.619, 0.555, 20.391], [9.593, 3.041, 22.819], [2.594, 1.567, 24.206], [0.914, 8.394, 19.323], [4.343, 5.523, 24.577], [0.905, 7.0, 20.827], [7.761, 6.893, 20.428], [0.786, 4.478, 20.997], [0.806, 2.89, 18.209], [7.424, 2.945, 11.928], [2.682, 9.599, 19.098], [6.284, 5.874, 16.718], [9.374, 1.786, 18.694], [2.658, 5.721, 17.111], [4.349, 1.659, 20.254], [7.897, 4.384, 20.934], [2.235, 9.902, 15.66], [8.077, 4.847, 16.448], [6.656, 9.628, 14.639], [9.262, 1.218, 15.583], [7.596, 5.321, 12.917], [7.5, 10.401, 16.76], [7.51, 1.034, 13.914], [1.838, 8.471, 15.909], [2.923, 1.45, 15.778], [0.896, 7.962, 14.752], [9.868, 6.999, 18.94], [4.424, 4.507, 17.062], [6.59, 1.146, 16.984], [2.506, 4.397, 18.984]]}, "structure_after_r2SCAN": {"cell_angstrom": [10.5, 10.5, 30.0], "elements": "Si O O O O O O Si O Si O O Si O Si Si O O O O O O O Si O Si Si Si O Si O O Si O Si O O O Si Si O O O O O O Si Si O O O O O O Si Si O O O O O Si Si O O O O Si O Si O Si O Hf Hf O Hf Hf Hf O O Hf Hf O O Hf Hf O Hf O O O O O O O Hf O Hf Hf O O O Hf O O O O O O Hf O O Hf O O O Hf O O O Hf O O O Hf O Hf O O O O O O O Hf Hf O Hf Hf O O O O Sm O O Sm O Sm O O O O Sm Sm O O O P Sm O O O P O", "tags": "0001010101010001011001101010100111000001011010011110001100101100101111101222212122212212112121222111122122112211111112222221122111212121122121111111111111111111111111", "positions_angstrom": [[4.192, 7.309, 6.487], [10.113, 2.678, 7.163], [5.676, 0.878, 5.365], [4.005, 4.726, 12.461], [7.445, 2.252, 6.871], [4.317, 7.296, 12.406], [2.158, 2.069, 6.642], [5.53, 8.329, 11.964], [2.629, 6.923, 6.26], [0.374, 2.941, 11.986], [1.363, 6.406, 8.588], [2.268, 6.068, 11.06], [7.486, 5.762, 8.822], [6.693, 7.176, 8.708], [5.198, 10.013, 6.184], [8.919, 0.225, 9.862], [8.448, 8.192, 6.621], [7.681, 5.047, 10.244], [9.66, 9.742, 14.66], [10.499, 6.681, 6.22], [5.989, 3.708, 5.497], [3.359, 2.726, 10.949], [2.048, 8.575, 10.203], [3.377, 1.341, 7.437], [0.408, 9.485, 12.31], [1.363, 6.176, 6.96], [0.582, 9.058, 10.76], [5.959, 2.256, 6.248], [5.736, 9.487, 13.038], [1.162, 3.162, 7.323], [6.44, 9.789, 7.206], [9.91, 4.075, 11.341], [1.45, 7.021, 10.05], [10.47, 10.238, 9.868], [8.837, 1.728, 7.468], [5.156, 6.067, 6.128], [8.263, 9.516, 9.024], [6.666, 4.734, 7.868], [5.213, 7.354, 9.325], [8.308, 4.316, 11.522], [4.788, 8.552, 5.581], [3.773, 2.358, 13.653], [4.719, 6.029, 10.146], [4.737, 2.256, 7.348], [8.404, 0.4, 11.383], [1.644, 3.34, 8.879], [6.424, 5.077, 6.274], [8.334, 1.556, 12.525], [7.776, 2.659, 16.237], [1.624, 3.571, 12.764], [0.943, 1.908, 10.873], [8.926, 6.031, 8.138], [8.643, 1.626, 9.076], [3.774, 10.405, 6.854], [3.237, 3.286, 12.491], [7.757, 6.808, 13.091], [4.245, 7.67, 8.085], [7.83, 5.786, 5.773], [5.222, 8.608, 10.374], [1.404, 4.589, 6.637], [9.178, 7.616, 13.279], [10.31, 8.727, 13.604], [8.938, 6.659, 6.628], [8.978, 0.225, 6.856], [9.895, 2.054, 12.987], [2.813, 1.052, 8.935], [10.466, 7.517, 10.581], [2.228, 2.222, 9.91], [3.373, 7.852, 15.379], [3.83, 6.03, 11.527], [6.958, 7.477, 11.861], [8.029, 9.513, 7.413], [6.882, 7.042, 14.432], [10.121, 1.746, 23.612], [4.874, 9.579, 22.511], [1.375, 8.14, 24.036], [6.622, 1.744, 23.613], [3.034, 5.914, 19.987], [10.121, 6.995, 23.611], [6.564, 9.477, 18.498], [3.123, 8.463, 22.219], [8.371, 9.582, 22.515], [3.123, 6.992, 23.608], [4.892, 4.561, 20.307], [1.369, 5.7, 23.978], [1.372, 4.329, 22.51], [10.144, 5.919, 19.981], [8.367, 5.702, 23.985], [3.168, 0.787, 19.801], [9.86, 4.772, 18.253], [8.373, 2.894, 24.038], [3.427, 1.986, 17.956], [6.623, 3.215, 22.223], [4.87, 9.832, 20.386], [8.374, 8.144, 24.039], [4.872, 8.141, 24.037], [8.371, 4.332, 22.513], [1.378, 9.866, 20.366], [10.18, 6.215, 16.65], [6.616, 0.529, 19.943], [10.194, 9.803, 18.399], [3.122, 3.212, 22.218], [4.87, 2.891, 24.037], [8.493, 8.598, 18.435], [8.368, 0.453, 23.987], [10.11, 0.493, 22.028], [6.759, 4.432, 18.416], [6.62, 1.775, 18.132], [1.375, 2.891, 24.036], [3.118, 0.488, 22.026], [4.793, 8.437, 18.809], [8.401, 7.574, 16.728], [8.396, 9.84, 20.323], [4.835, 3.38, 18.483], [5.813, 6.827, 17.943], [4.853, 7.137, 20.312], [1.393, 5.248, 16.469], [1.373, 9.579, 22.51], [10.121, 8.467, 22.223], [6.618, 0.492, 22.027], [1.369, 0.45, 23.98], [4.872, 4.33, 22.51], [3.119, 5.738, 22.026], [5.778, 0.881, 15.921], [1.324, 2.201, 15.972], [6.623, 6.992, 23.612], [6.616, 5.741, 22.025], [6.504, 5.924, 19.859], [8.302, 1.853, 20.126], [1.2, 8.188, 16.612], [4.873, 0.45, 23.983], [3.09, 7.241, 18.352], [6.623, 8.465, 22.224], [1.414, 1.804, 19.796], [10.11, 5.742, 22.026], [8.415, 3.285, 18.736], [10.146, 0.737, 19.844], [10.122, 3.216, 22.223], [3.122, 1.743, 23.61], [1.423, 8.57, 18.771], [4.872, 5.699, 23.982], [1.409, 7.172, 20.263], [8.165, 7.087, 19.766], [1.292, 4.655, 20.319], [1.335, 3.268, 17.947], [7.65, 2.87, 11.865], [3.173, 9.77, 18.414], [6.932, 5.557, 16.181], [9.868, 2.014, 18.099], [3.465, 5.843, 16.496], [4.954, 1.85, 20.004], [8.439, 4.571, 20.387], [2.155, 10.049, 15.158], [8.983, 5.09, 15.7], [7.185, 9.477, 14.711], [9.835, 1.405, 15.471], [8.039, 5.245, 12.821], [8.035, 10.731, 16.639], [7.793, 1.01, 13.902], [2.037, 8.558, 15.358], [3.385, 1.435, 15.576], [1.117, 7.913, 14.232], [10.281, 7.286, 18.463], [4.949, 4.126, 16.511], [7.011, 1.391, 16.654], [3.216, 4.609, 18.445]]}, "notes_on_the_results": {"known_limit": "Where our DFT code holds a lanthanide's 4f shell in the core, it uses pslibrary's PAW files with an added f projector. That projector was set by agreement with VASP, so a repeat in VASP isn't wholly independent. "}, "run_times": ["melt and quench of 2 cells with the learned potential PET-MAD, 64 runs (166 atoms): 2,978 to 6,451 s each on 4 vCPUs (AMD EPYC, Intel Xeon).", "r²SCAN relaxation in our DFT code, 128 runs (166 atoms): 169 to 1,270 s each on 16 vCPUs (AMD EPYC, Intel Xeon).", "HSE06 single point in our DFT code, 3 runs (166 atoms): 434 to 578 s each on 16 vCPUs (AMD EPYC)."]}